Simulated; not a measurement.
{"formula": "Nb5Fe4Si4", "space_group": "I4/m", "property": "orbital make-up of the electronic states", "method": {"name": "r²SCAN, with Löwdin's projections of the states", "program": "our DFT code", "known_error": "In our tests on 61 crystals, our DFT code and VASP agreed within 0.05 eV on a centre and 1 point on a share nine times in ten, but another choice of orbitals often changes a share by 10 to 60% of itself, and typically moves a centre by 0.1 eV, or by 0.3 for an early metal's d and 0.7 for a metal's p."}, "notes": ["Our DFT code projects the states on free atoms' orbitals, made orthogonal by Löwdin's method, and our own script averages over energy, so counts and shares are approximate.", "A shell's centre is the mean energy of the middle 80% of its filled states, over all its element's atoms, and its marks are the means around their 10% and 90% points. Its count includes its share of the bonds, so a formally empty shell has one too.", "Energies are from the Fermi level, and states are counted down to −12 eV, or −17 for Nb 4d and Si 3p. A shell may have gaps between its marks, so its centre is a mean and needn't be a level. Weight in a distant band can pull a mark far out, and the centre too.", "Densities of states are of both spins, and are converged to about 5%, except beside narrow peaks and in dips. Those at the Fermi level are averaged over about 0.1 eV, so beside a steep edge they take in its tail.", "The rest of the states lies in shells that aren't named, such as most elements' outer s, or in no orbital, as between the atoms. Most metals' empty p shells aren't projected on, so their neighbours' counts and shares take in part of that weight.", "The remaining notes are on the crystal's structure and ground state.", "r²SCAN puts the magnetic metals Cr, Fe and Co too low in energy beside many of their compounds, so one that has been made can seem unstable, most of all where that element is among its competing phases.", "r²SCAN can give a metal moments that are too large, or that the real one lacks, and can choose the wrong order."], "caution": "The crystal's structure or ground state is in some doubt; see the notes after the results.", "values": {"filled_shells": {"Nb 4d": {"electrons_per_atom": 4.4, "centre_eV": -2.43, "lower_mark_eV": -5.9, "upper_mark_eV": -0.6}, "Fe 3d": {"electrons_per_atom": 6.7, "centre_eV": -2.81, "lower_mark_eV": -4.8, "upper_mark_eV": -0.8}, "Si 3p": {"electrons_per_atom": 3.0, "centre_eV": -3.78, "lower_mark_eV": -5.8, "upper_mark_eV": -1.5}}, "states_at_the_fermi_level_per_eV_per_atom": 0.44, "mean_states_per_eV_per_atom_in_ranges_from_the_fermi_level": {"−1.5 to 0 eV": 0.71, "−0.3 to 0 eV": 0.54, "0 to 0.3 eV": 0.4, "0 to 1.5 eV": 0.64}, "shares_at_the_fermi_level_percent": {"Nb 4d": 49, "Fe 3d": 37, "Si 3p": 8, "the rest": 6}, "states_at_the_fermi_level_per_eV_per_atom_of_its_element": {"Nb 4d": 0.56, "Fe 3d": 0.53, "Si 3p": 0.11}}, "structure": {"cell": {"a": 10.414, "c": 3.452}, "sites": [["Nb", "2a", 0, 0, 0], ["Nb", "8h", 0.3002, 0.3721, 0], ["Fe", "8h", 0.099, 0.5831, 0], ["Si", "8h", 0.0603, 0.2496, 0]], "relaxed_in": "r²SCAN", "starting_structure": "a guess, made by putting other elements into another crystal's structure, and relaxing or resizing it with learned potentials"}, "ground_state": {"method": "r²SCAN", "program": "our DFT code", "energy_above_hull_meV_per_atom": 16, "magnetic_order": "antiferromagnetic", "kind_of_order_is_decided_in_this_method": false}, "notes_on_the_results": {"notes": ["Within 1.5 eV of the Fermi level the density of states, per eV and atom and averaged over about 0.1 eV, is highest (0.98) at the lower end of that range. Within 1.5 eV of the Fermi level it is lowest (0.36) at +0.10 eV.", "The remaining notes are on the crystal's structure and ground state.", "The magnetic order is undecided, since the lowest states are too close to rank with confidence."]}, "run_times": {"this_property": ["Our DFT code, r²SCAN single point with density of states (26 atoms, 160 k-points, 931-point k-mesh for the density of states, spin-polarised): 2.7 min on 16 vCPUs (AMD EPYC)."]}}